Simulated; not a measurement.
{"formula": "Ga2CrPuO8", "space_group": "Cmmm", "property": "relaxed structure and formation energy", "method": {"name": "r²SCAN+U (U = 1 eV on Cr and 1 eV on Pu)", "program": "dft", "known_error": "On 18 oxides and halides of Np and Pu in our tests, each left out of the fit of its elements' energies, it missed measured formation enthalpies by 0.04 eV per atom on average, but, partly against estimated enthalpies, it put some halides 0.05 to 0.27 too low."}, "notes": ["A learned potential took the relaxation's first steps, and DFT finished it. No distortion of lower symmetry was looked for, except any that an order of spins or orbitals brings, so the crystal may be unstable against one.", "The values with spin–orbit coupling rest on a further run, with no atom moved and the spins started along c. All the others leave it out.", "The hull is built from a list of measured and predicted phases of these elements, in the same method. Most of those were relaxed by a learned potential and then loosely by DFT, which in a few left the potential's cell as it was.", "The energies of the metals with a U, and of O₂, F₂ and Cl₂, each have a shift that is fitted to measured formation enthalpies.", "The density takes Pu's mass number as 244.", "A label such as O1 counts that element's sites, in the structure's order.", "Our list of phases has no other structure of this formula, so none was compared.", "The moments on plutonium are the spins alone, without the orbital moment, which opposes the spin and is usually as large or larger. The real moments on plutonium, and their order, may be quite different, or they may vanish.", "Plutonium has no stable isotope, so this crystal is radioactive.", "The formation energy isn't corrected for spin–orbit coupling.", "In our tests on oxides, the gap in r²SCAN with a U missed measured ones by 0.5 eV on average, and was about as often too wide as too narrow.", "r²SCAN+U can choose the wrong magnetic order, or give one to a crystal that really has none."], "caution": "Some of these results are doubtful; see the notes after them.", "structure": {"cell": {"a": 6.438, "b": 6.553, "c": 6.143}, "sites": [["Ga", "4k", 0, 0, 0.236], ["Cr", "2b", 0.5, 0, 0], ["Pu", "2c", 0.5, 0, 0.5], ["O", "4g", 0.2068, 0, 0], ["O", "4h", 0.1841, 0, 0.5], ["O", "8n", 0, 0.3038, 0.2337]], "relaxed_in": "r²SCAN+U (U = 1 eV on Cr and 1 eV on Pu)", "before_relaxation": {"source": "a calculated one from the Alexandria database", "space_group": "Cmmm", "cell": {"a": 6.581, "b": 6.808, "c": 6.126}, "sites": [["Ga", "4k", 0, 0, 0.2343], ["Cr", "2b", 0.5, 0, 0], ["Pu", "2c", 0.5, 0, 0.5], ["O", "4g", 0.1969, 0, 0], ["O", "4h", 0.1876, 0, 0.5], ["O", "8n", 0, 0.3074, 0.2503]]}}, "values": {"formation_energy_eV_per_atom": -2.194, "energy_above_hull_meV_per_atom": 137, "band_gap_eV": 0.22, "gap_is_direct": false, "least_direct_gap_eV": 0.59, "density_g_per_cm3": 7.22, "volume_Å3_per_atom": 10.8, "magnetic_order": "ferromagnetic", "kind_of_order_is_decided_in_this_method": false, "net_moment_μB_per_formula_unit": 4.0, "band_gap_with_spin_orbit_eV": 0.25, "dimensions_of_bonding": 3, "is_polar": false, "nearest_neighbours_Å": {"Cr–O": 1.89, "Ga–O": 1.97, "Pu–O": 2.03}, "neighbours": {"Ga": "6 O (2 at 1.97, 2 at 1.99 and 2 at 2.01 Å) [GaO₆ octahedron, angles 72 to 101°]", "Cr": "6 O (2 at 1.89 and 4 at 1.93 Å) [CrO₆ octahedron, angles 84 to 96°]", "Pu": "6 O (2 at 2.03 and 4 at 2.08 Å) [PuO₆ octahedron, angles 76 to 104°]", "O1": "1 Cr at 1.89 Å and 2 Ga at 1.97 Å", "O2": "2 Ga at 2.01 Å and 1 Pu at 2.03 Å", "O3": "1 Cr at 1.93 Å, 1 Ga at 1.99 Å and 1 Pu at 2.08 Å"}, "shortest_distances_of_other_pairs_Å": {"Ga–Ga": 2.9, "Cr–Pu": 3.07, "Ga–Cr": 3.53, "Ga–Pu": 3.6}, "lowest_mixture_of_other_formulas": [{"formula": "Ga2O3", "space_group": "C2/m", "share_of_atoms": 0.417, "formation_energy_eV_per_atom": -2.176, "structure_is_from": "the Materials Project"}, {"formula": "Cr5O12", "space_group": "Pbcn", "share_of_atoms": 0.283, "formation_energy_eV_per_atom": -1.84, "structure_is_from": "the Materials Project"}, {"formula": "PuO2", "space_group": "Fm-3m", "share_of_atoms": 0.25, "formation_energy_eV_per_atom": -3.613, "structure_is_from": "the Materials Project"}, {"formula": "O2", "share_of_atoms": 0.05}], "energy_above_that_mixture_meV_per_atom": 137}, "notes_on_the_results": {"notes": ["Through its 6 O, Ga shares edges with 2 Ga, and corners with 4 Cr and 4 Pu. Through its 6 O, Cr shares edges with 2 Pu, and corners with 8 Ga. Through its 6 O, Pu shares edges with 2 Cr, and corners with 8 Ga.", "The formation energy is relative to α-Ga, Cr's fitted energy, Pu's fitted energy and O₂'s fitted energy.", "The magnetic order is undecided, since the lowest states are too close to rank with confidence.", "The gap depends on the order: in r²SCAN+U and on the same k-points, another state, with opposed spins and no net moment, has a gap that is 0.45 eV wider.", "Occupations of the d and f shells' natural orbitals, out of 1 for each spin, with U = 1 eV on Cr and 1 eV on Pu: Cr, majority 0.98, 0.92, 0.45, 0.40, 0.38 and minority 0.32, 0.31, 0.18, 0.14, 0.12; Pu, majority 0.99 × 2, 0.62, 0.42, 0.37, 0.25, 0.16 and minority 0.29, 0.25, 0.17, 0.12, 0.11, 0.07, 0.01. These 5f orbitals are found without spin–orbit coupling, which would mix them, so the real states are combinations of them.", "The electrons with a U may settle in several states, and this is the lowest that a search found in this cell.", "The band gap is indirect, from the zone-boundary point k = (0, 0, 0.5) to the zone-boundary point k = (0.5, 0.5, 0.5). Both edges of the gap belong to the majority spin. The least direct gap within one spin lies at the zone-boundary point k = (0, 0, 0.5). Here k is in the reciprocal axes of the conventional cell.", "Spin–orbit coupling changes the gap by at most a third, and on average narrows the direct gaps by under a third of the least one, so the bands are taken not to be inverted by it."]}, "run_times": {"relaxation_and_ground_state": ["The learned potential PET-OMat, first guess at the structure, which DFT may not use (12 atoms): 10 s on 4 vCPUs (AMD EPYC).", "r²SCAN+U single point, 28 runs: from 15 s (12 atoms, 36 k-points, spin-polarised, light settings) to 1.9 min (24 atoms, 48 k-points, spin-polarised, light settings) on 4 vCPUs (Intel Xeon), summing to 19 min.", "r²SCAN+U single point, 14 runs (spin-polarised): from 7 s (24 atoms, 48 k-points, light settings) to 3.2 min (24 atoms, 144 k-points) on 16 vCPUs, summing to 9.0 min.", "r²SCAN+U search for the lowest filling of the orbitals, 2 runs (12 atoms, spin-polarised, light settings): 17 s (32 k-points) and 1.7 min (3×3×3 k-mesh) on 4 vCPUs (Intel Xeon).", "r²SCAN+U relaxation, 2 runs (spin-polarised): 1.9 min (12 atoms, 144 k-points, 10 steps) and 6.7 min (24 atoms, 80 k-points, 7 steps) on 16 vCPUs (Intel Xeon).", "r²SCAN+U single point with band energies, 2 runs (12 atoms, 320 k-points, spin-polarised): 10 s (bands at 9 k-points) and 14 s (bands at 158 k-points) on 16 vCPUs (AMD EPYC).", "r²SCAN+U single point with band energies (12 atoms, 96 k-points, bands at 18 k-points, spin-polarised): 60 s on 4 vCPUs (Intel Xeon).", "r²SCAN+U+SOC single point with band energies, 2 runs (12 atoms, 96 k-points): 55 s (with a search for the band edges over many further k-points) and 78 s (bands at 18 k-points) on 16 vCPUs.", "Together these used 6.9 vCPU-hours."]}}